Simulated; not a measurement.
{"formula": "C13H18BrNO2", "space_group": "P2_1", "property": "orbital make-up of the electronic states", "method": {"name": "r²SCAN+rVV10, with Löwdin's projections of the states", "program": "our DFT code", "known_error": "In our tests on 61 crystals, our DFT code and VASP agreed within 0.05 eV on a centre and 1 point on a share nine times in ten, but another choice of orbitals often changes a share by 10 to 60% of itself, and typically moves a centre by 0.1 eV, or by 0.3 for an early metal's d and 0.7 for a metal's p."}, "notes": ["Our DFT code projects the states on free atoms' orbitals, made orthogonal by Löwdin's method, and our own script averages over energy, so counts and shares are approximate.", "A shell's centre is the mean energy of the middle 80% of its filled states, over all its element's atoms, and its marks are the means around their 10% and 90% points. Its count includes its share of the bonds, so a formally empty shell has one too.", "Energies are from the valence-band top, and states are counted down to −12 eV. A shell may have gaps between its marks, so its centre is a mean and needn't be a level. Weight in a distant band can pull a mark far out, and the centre too.", "The shares of the highest filled and the lowest empty state are means over any states that are degenerate with them. Those within 0.3 eV can differ, since a flatter band nearby can outweigh that state.", "The rest of the states lies in shells that aren't named, such as most elements' outer s, or in no orbital, as between the atoms.", "These states are calculated without spin–orbit coupling, which would split Br 4p.", "The remaining notes are on the crystal's structure and ground state.", "In a crystal of molecules, the gap in r²SCAN+rVV10 was typically 35 to 45% narrower than by G₀W₀ in our tests."], "caution": "Some of these results are doubtful; see the notes after them.", "structure": {"cell": {"a": 6.861, "b": 7.366, "c": 12.872, "beta": 96.62}, "sites": [["C", "2a", 0.0041, 0, 0.2443], ["C", "2a", 0.0285, 0.3214, 0.8169], ["C", "2a", 0.0976, 0.0968, 0.4338], ["C", "2a", 0.1107, 0.969, 0.3544], ["C", "2a", 0.1464, 0.12, 0.191], ["C", "2a", 0.1417, 0.3456, 0.9245], ["C", "2a", 0.1995, 0.0719, 0.5324], ["C", "2a", 0.1952, 0.5998, 0.754], ["C", "2a", 0.2311, 0.8178, 0.3764], ["C", "2a", 0.2921, 0.6256, 0.8653], ["C", "2a", 0.3207, 0.9218, 0.5531], ["C", "2a", 0.336, 0.7952, 0.4746], ["C", "2a", 0.3345, 0.5045, 0.6873], ["H", "2a", 0.0076, 0.2169, 0.4195], ["H", "2a", 0.0577, 0.4243, 0.9759], ["H", "2a", 0.112, 0.7602, 0.1713], ["H", "2a", 0.1062, 0.2254, 0.7716], ["H", "2a", 0.1667, 0.7364, 0.7232], ["H", "2a", 0.1806, 0.2153, 0.9611], ["H", "2a", 0.2473, 0.3634, 0.1931], ["H", "2a", 0.1855, 0.1719, 0.5928], ["H", "2a", 0.2008, 0.7044, 0.9131], ["H", "2a", 0.248, 0.717, 0.3168], ["H", "2a", 0.2682, 0.4891, 0.6068], ["H", "2a", 0.3792, 0.3697, 0.7164], ["H", "2a", 0.4033, 0.9061, 0.6297], ["H", "2a", 0.395, 0.4713, 0.9943], ["H", "2a", 0.4306, 0.6782, 0.489], ["H", "2a", 0.4236, 0.3681, 0.8817], ["H", "2a", 0.433, 0.6933, 0.8665], ["H", "2a", 0.468, 0.5848, 0.6862], ["O", "2a", 0.1421, 0.2923, 0.2213], ["O", "2a", 0.2553, 0.0633, 0.1302], ["N", "2a", 0.3281, 0.4472, 0.9186], ["Br", "2a", 0.4734, 0.561, 0.1571]], "relaxed_in": "r²SCAN+rVV10", "starting_structure": "a measured one from the Crystallography Open Database"}, "values": {"filled_shells": {"C 2p": {"electrons_per_atom": 2.8, "centre_eV": -4.41, "lower_mark_eV": -8.7, "upper_mark_eV": -1.0}, "H 1s": {"electrons_per_atom": 0.7, "centre_eV": -5.21, "lower_mark_eV": -9.9, "upper_mark_eV": -2.3}, "O 2p": {"electrons_per_atom": 4.6, "centre_eV": -4.04, "lower_mark_eV": -8.3, "upper_mark_eV": -1.0}, "N 2p": {"electrons_per_atom": 3.6, "centre_eV": -7.45, "lower_mark_eV": -10.6, "upper_mark_eV": -3.6}, "Br 4p": {"electrons_per_atom": 5.7, "centre_eV": -0.58, "lower_mark_eV": -1.2, "upper_mark_eV": -0.4}}, "shares_within_0.3_eV_of_the_valence_band_top_percent": {"C 2p": 81, "O 2p": 10, "Br 4p": 7, "H 1s": 1, "the rest": 1}, "shares_within_0.3_eV_of_the_conduction_band_bottom_percent": {"C 2p": 74, "O 2p": 16, "H 1s": 1, "the rest": 8}, "shares_of_the_highest_filled_state_percent": {"C 2p": 94, "O 2p": 4, "the rest": 1}, "shares_of_the_lowest_empty_state_percent": {"C 2p": 74, "O 2p": 15, "H 1s": 1, "the rest": 9}}, "ground_state": {"method": "r²SCAN+rVV10", "program": "our DFT code", "energy_above_hull_meV_per_atom": 127, "magnetic_order": "none"}, "notes_on_the_results": {"notes": ["What a shell has below the lowest energy that is counted, as in the 2s bands of N, O and F, is left out, so its count can be short. That limit may run through a band here, so the marks and centres of N 2p may depend on it.", "The remaining notes are on the crystal's structure and ground state.", "Its volume ends 6% smaller than in the measured structure from which it began. The calculation leaves out thermal and zero-point expansion."]}, "run_times": {"this_property": ["Our DFT code, r²SCAN+rVV10 single point with density of states (70 atoms, 48 k-points, 320-point k-mesh for the density of states): 5.8 min on 16 vCPUs (Intel Xeon)."]}}